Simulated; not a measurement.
{"formula": "V2Rh3Si", "space_group": "Cmmm", "property": "magnetic ordering temperature, exchange couplings and magnons", "method": {"name": "r²SCAN linear response, with a classical Monte Carlo", "program": "The DFT code and UppASD 6.0.2"}, "notes": ["The spins are turned slightly, with all the electrons free to relax, and the energy is mapped on E = −Σ J e·e over pairs of unit vectors, so a positive J favours parallel spins.", "The model leaves out anisotropy, which can hold a collinear order against a small gain.", "The Curie–Weiss temperature is much rougher than an ordering temperature, and can have the wrong sign where couplings compete.", "A coupling's neighbours are the number of such pairs that an atom of its first site has, on average.", "An element's sites are numbered as they come in the structure.", "The remaining notes are on the crystal's structure and ground state.", "r²SCAN can give a metal moments that are too large, or that the real one lacks, and can choose the wrong order."], "caution": "Some of these results are doubtful; see the notes after them.", "values": {"curie_temperature_K": null, "mean_field_temperature_K": 309, "curie_weiss_temperature_K": -195, "model_keeps_the_order": false, "magnon_bandwidth_meV": null, "mean_spins_with_what_they_induce_μB": {"V1": 1.58, "V2": 1.33, "V3": 0.9}, "chief_couplings": [{"pair": "V3–V3", "distance_Å": 2.71, "neighbours": 2, "spins": "parallel", "J_meV": 2.5}, {"pair": "V3–V3", "distance_Å": 3.92, "neighbours": 1, "spins": "parallel", "J_meV": -7.1}, {"pair": "V3–V3", "distance_Å": 3.92, "neighbours": 1, "spins": "parallel", "J_meV": -1.3}, {"pair": "V1–V3", "distance_Å": 2.83, "neighbours": 2, "spins": "opposed", "J_meV": -28.6}, {"pair": "V1–V3", "distance_Å": 2.83, "neighbours": 2, "spins": "opposed", "J_meV": 0.0}, {"pair": "V1–V3", "distance_Å": 3.9, "neighbours": 1, "spins": "opposed", "J_meV": -12.7}, {"pair": "V1–V3", "distance_Å": 3.9, "neighbours": 1, "spins": "opposed", "J_meV": -2.0}, {"pair": "V1–V3", "distance_Å": 5.53, "neighbours": 2, "spins": "opposed", "J_meV": -16.7}, {"pair": "V1–V3", "distance_Å": 5.53, "neighbours": 2, "spins": "opposed", "J_meV": -4.2}, {"pair": "V1–V2", "distance_Å": 3.43, "neighbours": 2, "spins": "parallel", "J_meV": -3.5}, {"pair": "V1–V2", "distance_Å": 5.21, "neighbours": 4, "spins": "parallel", "J_meV": 5.6}, {"pair": "V1–V1", "distance_Å": 3.92, "neighbours": 2, "spins": "parallel", "J_meV": -7.0}, {"pair": "V1–V1", "distance_Å": 8.36, "neighbours": 4, "spins": "parallel", "J_meV": 3.9}, {"pair": "V2–V2", "distance_Å": 3.92, "neighbours": 2, "spins": "parallel", "J_meV": -5.0}]}, "structure": {"cell": {"a": 3.924, "b": 11.885, "c": 6.868}, "sites": [["V", "2a", 0, 0, 0], ["V", "2d", 0, 0, 0.5], ["V", "4i", 0, 0.3284, 0], ["Rh", "4l", 0, 0.5, 0.2596], ["Rh", "8n", 0, 0.1697, 0.2786], ["Si", "4j", 0, 0.3408, 0.5]], "relaxed_in": "r²SCAN", "starting_structure": "a calculated one from the Alexandria database"}, "ground_state": {"method": "r²SCAN", "program": "dft", "energy_above_hull_meV_per_atom": 54, "magnetic_order": "ferrimagnetic"}, "notes_on_the_results": {"notes": ["In this calculation it is a metal.", "All of one atom's couplings add up to: V1 +131, V2 +9.17, V3 +52.5 meV. In such a sum each counts as positive where it favours this order. The model fades them out between 12 and 24 Å, and each sum is of the faded ones, though the chief couplings are given whole. Pairs that the crystal's symmetry relates have different couplings in this order, which no Heisenberg model on a rigid lattice would give. One cause may be that the order strains the cell, so that the pairs' lengths differ from those listed by up to 0.03 Å. The couplings are therefore averaged, and then add up to: V1 +131, V2 +9.17, V3 +52.5 meV. In the model, parallel spins lie 61 meV per spin above this order, with the structure held.", "Cooled in UppASD, the model ends in a spiral or canted state, 0.23 meV per spin below this order. That gain is 0.7% of the cooled state's energy. In that state the V2–V2 pairs at 3.92 Å that are parallel in this order have a mean cosine of +0.07, and the V1–V2 pairs at 5.21 Å that are parallel in this order have a mean cosine of +0.85. That is for the averaged couplings. With those that were calculated, a small turn lowers this order's energy.", "In a classical Monte Carlo (UppASD) the cooled state orders at 215 K, against 309 K in mean field. Since that state isn't the collinear order that was calculated, only the mean-field figure, which is nearly the same for both, is given as a value. In a ferrimagnet the Curie–Weiss temperature describes only the susceptibility far above the transition, and says little about the transition itself.", "The response is on a k-mesh of 756 points, with a smearing of 0.1 eV.", "A metal's distant couplings converge slowly. In our test on 142 metals of up to 16 atoms, by the force theorem, a k-mesh 1.5 times as fine, with the couplings faded out by 36 Å, changed the mean-field temperature by a median 1%. It changed those stiffnesses and magnon speeds that we would give as values by a median 3%, and one in ten by over 14%, and it reversed the order's stability against small turns in 9 of the metals.", "The remaining notes are on the crystal's structure and ground state.", "In its magnetic order, a distortion shifts atoms by up to 0.02 Å, which is averaged out in the structure that is given."]}, "run_times": {"this_property": ["r²SCAN single point (12 atoms, 96 k-points, spin-polarised, light settings): 30 s on 4 vCPUs (Intel Xeon).", "r²SCAN single point with exchange couplings (12 atoms, 756 k-points, spin-polarised): 52 min on 16 vCPUs (Intel Xeon).", "UppASD, classical Heisenberg Monte Carlo temperature scan with the model's ground state (4 spins and 2,882 couplings per cell, supercells of some thousands of spins): 6.5 min on 4 vCPUs (AMD EPYC).", "Together these used 14 vCPU-hours."]}}